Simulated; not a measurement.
{"material": "amorphous SiO₂/largely crystalline HfO₂ with an oxide layer of 50% Ce and 50% Mg", "family": "dipole layers between amorphous silica and largely crystalline hafnia", "design": {"dopant": "Ce", "codopant": "Mg", "share": 50}, "added_cations_1e14_per_cm2": {"Ce": 3.63, "Mg": 3.63}, "method": "Learned potentials made this structure. NEP89 quenched the two films, and PET-MAD relaxed them, and then, with every mass set to 25 u, melted the middle of the stack at 5000 K, held it at 3200 K for 4.5 ps, cooled it to 1400 K in 9 ps and then to 100 K, and relaxed it. r²SCAN at 500 eV (PAW, Γ point, dipole correction) then relaxed it for up to 12 steps, towards 0.12 eV/Å. Atoms tagged 0 stayed where the potentials put them, and those tagged 2 moved as one body. The undoped stacks' and crystalline oxides' values were calculated beforehand in the DFT code, with the same PAW files. A threshold shift is the vacuum step of a blank, which is the same stack with a layer of HfO₂, less this stack's.", "check_against_measurements": "This method missed its check: for six elements, differences between mean shifts were 0.32 V off, where 0.25 was allowed and predicting no change gives 0.44. That supports a large change's direction, and not its size. The other quantities are unchecked. No measured shift was compared for Ce.", "limits": "There is no silicon channel, gate metal or fixed charge, and the layer was put at the interface by hand. The potentials have no explicit long-range electrostatics. PET-MAD's energies favour large dipoles more than r²SCAN's do, so it probably exaggerates differences between layers. The slab's free faces can set its gap. The melt's height is fixed by an assumed volume for each oxide, which the added thickness mostly repeats.", "note": "This is one small glass. Its step scatters from glass to glass by 0.6 to 1.2 V, depending on the layer, so only the mean of many is a prediction. A state's shares are as the DFT code divides it among the atoms, and another division would give other shares.", "zero_of_the_shifts": "The blank only adds HfO₂ to HfO₂, which should shift nothing, yet its vacuum step lies 0.26 ± 0.05 V from that of the stack with no layer, for an unknown cause. So the zero of these shifts is unsure by about that much, and those from the blank were mostly more negative than the measured ones.", "threshold_shift_of_all_cells_V": {"mean": -0.422, "standard_error": 0.064, "cells": 125, "mean_from_the_stack_with_no_layer": -0.147}, "r2SCAN": {"vacuum_step_hafnia_less_silica_eV": -0.982, "slab_gap_eV": 1.465, "highest_filled_state_shares": {"O": 0.91, "Si": 0.0, "Hf": 0.03, "Ce": 0.05, "Mg": 0.0}, "lowest_empty_state_shares": {"O": 0.03, "Si": 0.0, "Hf": 0.0, "Ce": 0.96, "Mg": 0.0}, "threshold_shift_V": -0.562, "largest_force_left_eV_per_angstrom": 0.106, "dopants": {"Ce": {"effective_coordination_number": 5.01, "oxygen_bond_angstrom": 2.23, "share_of_its_oxygens_on_Si": 0.3, "share_of_its_oxygens_on_Hf": 0.7}, "Mg": {"effective_coordination_number": 4.7, "oxygen_bond_angstrom": 2.074, "share_of_its_oxygens_on_Si": 0.38, "share_of_its_oxygens_on_Hf": 0.69}}, "Si_O_Si_bridges": 43, "oxygens_on_one_Si": 10, "O_O_bonds": 0}, "structure_from_the_learned_potentials": {"cell_angstrom": [10.5, 10.5, 29.0], "elements": "O Si Si Si O O O Si O O O O O O O Si O O Si Si O O Si O O Si O O Si O Si O Si O Si O O O Si O O O O O Si Si O O O Si O O O O Si O O Si O O O O O Si O Si O Si Si Si O O O O O Hf O Hf O O Hf Hf Hf Hf Hf O O O Hf O O O O Hf O Hf O O O O O O O O O O O O O Hf O Hf Hf O Hf Hf O O O O Hf Hf O O O Hf O O Hf O Hf Hf Hf O O O Hf O O O O Hf O O Ce O Mg O O Mg O O O O Ce O Mg O O O Mg Ce O Ce", "tags": "11101010011010101100010010001110100001111110111101101010100001010011101011112111111121212122222122121222122212212221111121112221112222112212212111111111111111111111", "positions_angstrom": [[8.631, 6.395, 15.737], [7.126, 8.451, 10.575], [3.35, 7.176, 10.379], [6.634, 8.382, 7.672], [4.204, 9.792, 12.789], [3.826, 2.789, 8.987], [6.302, 9.441, 11.542], [9.465, 2.589, 8.44], [0.504, 2.255, 7.976], [8.639, 8.469, 11.039], [2.697, 6.972, 11.853], [0.215, 10.23, 7.934], [6.676, 6.903, 10.657], [9.564, 5.928, 6.253], [2.138, 7.212, 9.304], [0.152, 10.073, 6.298], [0.516, 2.33, 12.38], [3.197, 2.404, 11.711], [8.408, 1.641, 6.003], [4.251, 2.934, 7.448], [5.741, 6.997, 7.674], [4.134, 8.574, 10.372], [5.97, 5.375, 7.595], [7.142, 5.053, 6.531], [5.968, 4.542, 11.605], [5.689, 0.572, 6.265], [8.088, 7.968, 7.129], [10.138, 7.206, 8.563], [9.599, 1.904, 11.663], [7.081, 5.596, 13.729], [5.868, 5.536, 10.363], [8.391, 1.663, 7.638], [3.331, 1.776, 10.199], [6.766, 9.087, 9.114], [2.854, 0.858, 6.311], [1.548, 0.157, 5.639], [4.211, 0.313, 5.595], [1.767, 1.205, 10.041], [1.375, 6.033, 12.13], [6.161, 3.133, 13.767], [4.329, 5.942, 10.051], [10.28, 8.737, 13.187], [2.45, 3.222, 14.043], [4.683, 4.481, 7.148], [0.61, 7.468, 9.808], [7.125, 6.472, 15.107], [5.951, 5.936, 16.1], [9.397, 2.374, 10.091], [3.076, 2.492, 6.386], [9.93, 9.199, 11.692], [1.754, 4.514, 11.736], [6.43, 4.784, 9.031], [0.247, 6.448, 11.03], [9.149, 4.119, 8.044], [5.867, 4.647, 13.223], [2.651, 0.53, 7.921], [0.555, 8.937, 10.518], [9.586, 7.378, 7.03], [9.504, 0.503, 5.605], [8.792, 3.213, 5.604], [6.974, 1.133, 5.415], [4.459, 0.632, 10.425], [6.045, 9.573, 6.76], [4.724, 9.781, 11.28], [5.433, 1.809, 7.302], [8.686, 4.574, 6.55], [9.652, 0.293, 11.732], [7.607, 2.374, 14.159], [1.944, 3.125, 12.516], [1.196, 0.878, 8.555], [6.932, 0.912, 14.548], [10.424, 8.464, 6.132], [8.33, 3.023, 19.897], [4.876, 8.043, 19.829], [1.251, 2.748, 19.871], [6.607, 9.404, 19.394], [10.057, 1.399, 21.77], [3.048, 4.118, 19.37], [2.874, 8.03, 17.846], [8.29, 8.109, 19.891], [6.954, 9.751, 15.842], [10.186, 4.082, 19.498], [10.055, 9.369, 19.453], [8.306, 1.585, 18.309], [6.557, 5.178, 23.159], [9.729, 5.519, 18.231], [4.808, 9.13, 23.523], [4.748, 2.728, 19.884], [4.808, 7.762, 22.053], [2.978, 0.114, 17.627], [3.052, 3.927, 21.573], [6.556, 6.646, 21.764], [10.06, 3.927, 21.576], [10.056, 5.176, 23.162], [3.054, 1.398, 21.768], [4.77, 1.575, 18.047], [4.804, 3.88, 23.523], [1.309, 9.126, 23.525], [4.862, 9.762, 15.457], [10.056, 6.646, 21.768], [4.83, 0.025, 19.402], [1.309, 3.88, 23.535], [1.306, 1.069, 23.585], [8.306, 1.073, 23.584], [3.503, 7.433, 15.183], [8.303, 6.324, 23.582], [6.564, 3.925, 21.576], [4.808, 1.071, 23.577], [7.011, 5.705, 18.61], [4.807, 2.512, 22.052], [6.564, 9.175, 21.57], [1.242, 1.444, 18.067], [1.306, 7.761, 22.05], [1.305, 6.323, 23.582], [8.307, 7.763, 22.051], [1.136, 6.684, 18.09], [2.987, 2.658, 18.0], [9.918, 0.36, 18.049], [0.984, 8.787, 15.673], [1.321, 8.006, 19.928], [10.057, 10.423, 23.156], [3.035, 9.355, 19.42], [1.363, 0.02, 19.588], [0.86, 5.82, 16.219], [3.058, 6.647, 21.768], [6.559, 10.426, 23.155], [10.059, 9.176, 21.569], [8.158, 0.218, 19.777], [6.426, 4.093, 19.519], [3.129, 5.377, 17.559], [1.306, 2.514, 22.059], [8.309, 2.516, 22.057], [3.056, 10.423, 23.154], [8.312, 3.881, 23.534], [10.147, 8.049, 17.966], [4.714, 5.229, 19.602], [3.056, 5.175, 23.16], [6.56, 1.397, 21.765], [6.742, 0.352, 17.589], [4.808, 6.323, 23.585], [8.31, 9.13, 23.526], [2.886, 9.212, 16.039], [3.056, 9.175, 21.568], [0.824, 1.43, 16.108], [2.793, 5.333, 15.164], [4.614, 1.973, 16.049], [8.408, 7.016, 18.056], [9.985, 2.908, 17.865], [1.027, 6.111, 13.683], [10.398, 7.309, 14.839], [1.386, 5.291, 19.564], [8.422, 2.335, 12.697], [6.748, 8.316, 17.612], [4.447, 5.212, 13.708], [5.044, 6.665, 17.925], [2.496, 0.148, 14.622], [9.507, 4.52, 16.354], [8.89, 9.802, 15.576], [6.521, 2.778, 18.021], [6.71, 8.007, 14.669], [4.84, 8.306, 13.997], [0.15, 0.111, 14.746], [8.506, 3.056, 15.297], [4.298, 1.275, 14.251]]}, "structure_after_r2SCAN": {"cell_angstrom": [10.5, 10.5, 29.0], "elements": "O Si Si Si O O O Si O O O O O O O Si O O Si Si O O Si O O Si O O Si O Si O Si O Si O O O Si O O O O O Si Si O O O Si O O O O Si O O Si O O O O O Si O Si O Si Si Si O O O O O Hf O Hf O O Hf Hf Hf Hf Hf O O O Hf O O O O Hf O Hf O O O O O O O O O O O O O Hf O Hf Hf O Hf Hf O O O O Hf Hf O O O Hf O O Hf O Hf Hf Hf O O O Hf O O O O Hf O O Ce O Mg O O Mg O O O O Ce O Mg O O O Mg Ce O Ce", "tags": "11101010011010101100010010001110100001111110111101101010100001010011101011112111111121212122222122121222122212212221111121112221112222112212212111111111111111111111", "positions_angstrom": [[8.493, 6.602, 15.577], [7.077, 8.485, 10.587], [3.342, 7.273, 10.265], [6.634, 8.382, 7.672], [4.046, 9.847, 12.684], [3.826, 2.789, 8.987], [6.23, 9.463, 11.546], [9.465, 2.589, 8.44], [0.504, 2.255, 7.976], [8.593, 8.573, 11.028], [2.712, 7.087, 11.755], [0.215, 10.23, 7.934], [6.652, 6.93, 10.66], [9.564, 5.928, 6.253], [2.105, 7.343, 9.23], [0.152, 10.073, 6.298], [0.438, 2.513, 12.319], [3.137, 2.461, 11.688], [8.408, 1.641, 6.003], [4.251, 2.934, 7.448], [5.741, 6.997, 7.674], [4.138, 8.66, 10.236], [5.97, 5.375, 7.595], [7.142, 5.053, 6.531], [5.803, 4.607, 11.556], [5.689, 0.572, 6.265], [8.088, 7.968, 7.129], [10.138, 7.206, 8.563], [9.531, 1.998, 11.66], [6.95, 5.795, 13.594], [5.818, 5.591, 10.31], [8.391, 1.663, 7.638], [3.309, 1.805, 10.191], [6.766, 9.087, 9.114], [2.854, 0.858, 6.311], [1.548, 0.157, 5.639], [4.211, 0.313, 5.595], [1.76, 1.205, 10.04], [1.409, 6.135, 12.05], [6.033, 3.328, 13.72], [4.305, 6.033, 9.915], [10.231, 8.773, 13.137], [2.389, 3.386, 13.954], [4.683, 4.481, 7.148], [0.593, 7.573, 9.78], [6.986, 6.685, 14.966], [5.811, 6.172, 15.968], [9.347, 2.368, 10.075], [3.076, 2.492, 6.386], [9.884, 9.284, 11.671], [1.783, 4.628, 11.611], [6.43, 4.784, 9.031], [0.245, 6.562, 11.004], [9.149, 4.119, 8.044], [5.725, 4.826, 13.16], [2.651, 0.53, 7.921], [0.493, 9.051, 10.474], [9.586, 7.378, 7.03], [9.504, 0.503, 5.605], [8.792, 3.213, 5.604], [6.974, 1.133, 5.415], [4.473, 0.71, 10.414], [6.045, 9.573, 6.76], [4.672, 9.826, 11.225], [5.433, 1.809, 7.302], [8.686, 4.574, 6.55], [9.647, 0.389, 11.841], [7.453, 2.54, 14.086], [1.89, 3.258, 12.439], [1.196, 0.878, 8.555], [6.749, 1.087, 14.4], [10.424, 8.464, 6.132], [8.133, 3.367, 19.698], [4.688, 8.393, 19.654], [1.064, 3.091, 19.686], [6.42, 9.761, 19.227], [9.846, 1.769, 21.589], [2.853, 4.446, 19.193], [2.711, 8.326, 17.718], [8.083, 8.464, 19.719], [6.785, 9.967, 15.712], [9.998, 4.411, 19.328], [9.853, 9.727, 19.271], [8.112, 1.926, 18.097], [6.346, 5.548, 22.977], [9.529, 5.866, 18.1], [4.597, 9.5, 23.342], [4.536, 3.07, 19.698], [4.597, 8.132, 21.871], [2.791, 0.415, 17.443], [2.842, 4.298, 21.391], [6.346, 7.016, 21.583], [9.849, 4.298, 21.394], [9.845, 5.547, 22.98], [2.844, 1.769, 21.586], [4.577, 1.901, 17.862], [4.593, 4.251, 23.342], [1.098, 9.497, 23.343], [4.692, 9.949, 15.33], [9.845, 7.017, 21.587], [4.633, 0.369, 19.223], [1.098, 4.25, 23.354], [1.095, 1.44, 23.404], [8.096, 1.443, 23.403], [3.324, 7.623, 15.13], [8.092, 6.695, 23.401], [6.353, 4.296, 21.394], [4.597, 1.441, 23.396], [6.827, 6.035, 18.484], [4.596, 2.882, 21.87], [6.353, 9.545, 21.388], [1.06, 1.768, 17.871], [1.095, 8.132, 21.868], [1.095, 6.694, 23.401], [8.096, 8.134, 21.869], [0.922, 7.031, 17.944], [2.795, 2.994, 17.794], [9.725, 0.704, 17.865], [0.832, 9.001, 15.582], [1.112, 8.354, 19.748], [9.846, 10.794, 22.974], [2.844, 9.694, 19.251], [1.17, 0.364, 19.4], [0.683, 6.061, 16.102], [2.848, 7.018, 21.587], [6.348, 10.797, 22.973], [9.848, 9.546, 21.387], [7.959, 0.583, 19.587], [6.23, 4.413, 19.342], [2.958, 5.682, 17.401], [1.095, 2.885, 21.878], [8.098, 2.886, 21.876], [2.845, 10.793, 22.973], [8.101, 4.252, 23.352], [9.938, 8.39, 17.806], [4.52, 5.566, 19.427], [2.845, 5.546, 22.978], [6.349, 1.768, 21.583], [6.56, 0.659, 17.408], [4.598, 6.694, 23.404], [8.099, 9.5, 23.344], [2.724, 9.451, 15.907], [2.845, 9.545, 21.386], [0.665, 1.703, 15.918], [2.67, 5.495, 15.134], [4.457, 2.213, 15.869], [8.212, 7.339, 17.93], [9.814, 3.254, 17.675], [1.034, 6.2, 13.596], [10.332, 7.456, 14.716], [1.198, 5.631, 19.388], [8.337, 2.454, 12.662], [6.57, 8.624, 17.457], [4.316, 5.422, 13.624], [4.871, 6.989, 17.776], [2.338, 0.362, 14.458], [9.332, 4.774, 16.235], [8.708, 10.013, 15.444], [6.313, 3.105, 17.836], [6.566, 8.213, 14.532], [4.674, 8.421, 13.924], [-0.015, 0.298, 14.61], [8.314, 3.208, 15.26], [4.142, 1.445, 14.082]]}, "run_times": ["melt and quench of 2 cells with the learned potential PET-MAD, 64 runs (164 atoms): 2,116 to 5,305 s each on 4 vCPUs (AMD EPYC, Intel Xeon).", "r²SCAN relaxation, 128 runs (164 atoms): 418 to 20,547 s each on 16 vCPUs (AMD EPYC, Intel Xeon).", "HSE06 single point, 4 runs (164 atoms): 503 to 865 s each on 16 vCPUs (AMD EPYC, Intel Xeon)."]}